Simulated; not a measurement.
{"formula": "CaBi2O6", "space_group": "P-31m", "property": "Seebeck coefficient against doping and temperature", "of": {"carriers": "holes"}, "method": {"name": "Boltzmann equation at a constant relaxation time, on r²SCAN's bands with spin–orbit coupling", "program": "The DFT code and BoltzTraP2 26.3.1"}, "notes": ["BoltzTraP2 interpolated the bands from 94 k-points that symmetry leaves distinct, and misses further points near the edges by about 3 meV.", "Each mass is that of one parabolic band with as many holes and the same conductivity or Seebeck coefficient.", "The values without an axis are for grains of all orientations side by side.", "While one sign of carrier conducts, the coefficient depends on how the relaxation time changes with energy, and not on its length. The second set of values has scattering in proportion to the density of states, which in doped crystals missed measurements by more, nearly always falling short, and sometimes had the wrong sign.", "Doping only moves the Fermi level in the static crystal's bands, which is crude at 10²¹ per cm³. Phonon drag and polarons are left out, and whether the crystal can be so doped or so heated isn't calculated.", "The remaining notes are on the crystal's structure and ground state.", "The gap in r²SCAN is typically 20 to 30% too narrow, by our tests."], "caution": "Some of these results are doubtful; see the notes after them.", "structure": {"cell": {"a": 5.534, "c": 5}, "sites": [["Ca", "1a", 0, 0, 0], ["Bi", "2d", "1/3", "2/3", 0.5], ["O", "6k", 0.36, 0, 0.2713]], "relaxed_in": "r²SCAN", "starting_structure": "a calculated one from the Open Quantum Materials Database"}, "values": {"net_doping_per_cm3": [1e+18, 1e+19, 1e+20, 1e+21], "seebeck_coefficient_microvolt_per_K": {"300 K": [777, 579, 382, 194], "600 K": [855, 657, 458, 262], "900 K": [892, 698, 499, 302]}, "seebeck_coefficient_with_scattering_by_density_of_states_microvolt_per_K": {"300 K": [706, 508, 312, 129], "600 K": [814, 616, 418, 227], "900 K": [481, 670, 476, 282]}, "seebeck_coefficient_by_axis_microvolt_per_K": {"a": {"300 K": [778, 580, 383, 200], "600 K": [874, 676, 478, 283], "900 K": [910, 720, 522, 325]}, "c": {"300 K": [776, 578, 381, 191], "600 K": [846, 648, 450, 253], "900 K": [882, 686, 487, 290]}}, "conductivity_over_relaxation_time_1e18_per_ohm_m_s": {"300 K": [0.0056, 0.056, 0.55, 5.1], "600 K": [0.0038, 0.038, 0.38, 3.6], "900 K": [0.0031, 0.03, 0.3, 3.0]}, "conductivity_over_relaxation_time_by_axis_1e18_per_ohm_m_s": {"a": {"300 K": [0.0024, 0.024, 0.23, 2.1], "600 K": [0.0018, 0.018, 0.18, 1.7], "900 K": [0.0016, 0.016, 0.16, 1.5]}, "c": {"300 K": [0.012, 0.12, 1.2, 11], "600 K": [0.0079, 0.078, 0.78, 7.4], "900 K": [0.006, 0.06, 0.6, 5.8]}}, "fermi_level_below_the_valence_band_top_eV": {"300 K": [-0.17, -0.11, -0.05, 0.02], "600 K": [-0.41, -0.29, -0.17, -0.04], "900 K": [-0.66, -0.48, -0.3, -0.12]}, "conductivity_mass_in_electron_masses": {"300 K": [5.1, 5.1, 5.1, 5.5], "600 K": [7.4, 7.4, 7.5, 7.8], "900 K": [9.3, 9.3, 9.3, 9.6]}, "seebeck_mass_in_electron_masses": {"300 K": [9.0, 9.0, 9.0, 9.1], "600 K": [8.2, 8.2, 8.2, 8.1], "900 K": [7.5, 7.5, 7.5, 7.4]}, "highest_power_factor_over_relaxation_time_1e10_W_per_m_K2_s": {"300 K": 19, "600 K": 25, "900 K": 27}, "doping_at_that_power_factor_per_cm3": {"300 K": 1e+21, "600 K": 1e+21, "900 K": 1e+21}, "seebeck_coefficient_at_that_power_factor_microvolt_per_K": {"300 K": 194, "600 K": 262, "900 K": 302}, "gap_of_these_bands_eV": 1.65}, "ground_state": {"method": "r²SCAN", "program": "dft", "energy_above_hull_meV_per_atom": 28, "magnetic_order": "none"}, "notes_on_the_results": {"notes": ["The holes are so heavy that they may hop rather than move in bands, which the calculation assumes.", "The bands have a gap of 1.65 eV, against a gap of 1.61 eV without spin–orbit coupling.", "Within 0.3 eV of their top, the valence bands have maxima at a point near k = (0.33, 0.33, 0.26) (2 valleys), at A (one valley, 0.11 eV lower) and at a point near k = (0.67, −0.33, 0.22) (2 valleys, 0.14 eV lower). Here k is in the reciprocal axes of the conventional cell. Valleys with a barrier of under 15 meV between them count as one.", "At 900 K and light doping, the undoped crystal's own electrons and holes shrink the second set's values, which then hang on the gap.", "The highest power factor is sought among the dopings of 10¹⁷ to 10²¹ per cm³ that give the coefficient the carriers' own sign, and leave the Fermi level within 0.5 eV of the gap. At 300, 600 and 900 K it is still rising at one of those limits.", "The remaining notes are on the crystal's structure and ground state.", "Learned potentials relaxed some other structures of this formula and put them higher, and DFT didn't calculate them, so one may still be lower."], "on_the_method": {"known_error": "In our only tests with gaps over 1 eV in r²SCAN, on three oxides and TiCoSb, whose gaps reach 2.2 eV, it fell short of all 14 measured coefficients, typically by a third."}}, "run_times": {"this_property": ["r²SCAN+SOC single point with band energies, 2 runs (9 atoms, 80 k-points): 10 s (bands at 44 k-points) and 14 s (bands at 78 k-points) on 16 vCPUs (AMD EPYC).", "r²SCAN+SOC single point with band energies (9 atoms, 80 k-points, bands at 12 k-points): 14 s on 4 vCPUs (AMD EPYC).", "BoltzTraP2, band interpolation and Boltzmann transport (9 atoms, 10 bands, 94 irreducible k-points): 8 s on 4 vCPUs (AMD EPYC).", "BoltzTraP2, band interpolation and search for valleys (9 atoms, 10 bands, 94 irreducible k-points): 3 s on 4 vCPUs (AMD EPYC).", "Together these used 8.1 vCPU-minutes."]}}